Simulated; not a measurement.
{"formula": "LaCu4", "space_group": "I4/mmm", "property": "optical response and colour of a metal", "method": {"name": "r²SCAN", "program": "dft", "known_error": "In our tests on 21 metals, its reflectance near 633 nm missed the measured one by 4 percentage points in the median, but by 19 to 28 in copper, TiN and AuAl₂, and in an earlier test by 38 in VN."}, "notes": ["The spectrum is that of independent particles, without local fields or spin–orbit coupling. The free electrons' damping isn't calculated, but taken as 0.1 eV. The transitions between bands are smeared by 0.1 eV, and their lifetimes, which would smooth peaks and dips, are left out.", "A reflectance is a flat surface's at normal incidence, and the colour is that of its mirror reflection in daylight. They and ε are means over polarisations. The film is free-standing and has that mean ε, and the sunlight is AM1.5G. The sphere is far smaller than the wavelength, and a value for a range is a mean over photon energy. The dip is the lowest clear local minimum from 390 to 750 nm, and its place is only rough.", "r²SCAN puts the filled d bands of Cu too high, so any transitions from them begin too low, in a true metal by some tenths of an eV. r²SCAN misplaces the f levels of La, so the transitions from or to them are unreliable.", "The lowest plasmon is taken as the first energy at which ε₁ rises through zero with an ε₂ under 2, or under 5 if that zero is sharp. The strongest peak of energy loss can lie far higher. Over 8 eV ε₁ often grazes zero, so the plasmon can be many eV wide, and another zero could have counted. Its energy hasn't been tested against measurement."], "caution": "The crystal's structure or ground state is in some doubt; see the notes after the results.", "values": {"unscreened_plasma_energy_of_free_electrons_eV": 5.39, "least_unscreened_plasma_energy_over_polarisations_eV": 5.1, "polarisation_of_plasmon_and_onset": "none, as they are those of the mean ε", "lowest_plasmon_eV": 11.59, "interband_onset_eV": null, "reflectance_percent": {"450 nm": 51, "550 nm": 56, "633 nm": 61, "650 nm": 61}, "permittivity_at_633_nm": {"ε1": -6.8, "ε2": 15}, "dip_in_reflectance": {"wavelength_nm": 460, "reflectance_percent": 51}, "interband_ε2": {"0.5 eV": 54, "0.75 eV": 57, "1 eV": 39, "1.25 eV": 30, "1.5 eV": 17, "2 eV": 15, "3 eV": 11, "5 eV": 5.1}, "plasmonic_quality_−ε1/ε2_at_633_nm": 0.45, "colour_CIELAB": {"L*": 80, "a*": 2, "b*": 5, "C*": 6}, "sunlight_absorbed_by_an_opaque_piece_percent": 33, "daylight_through_a_10_nm_film_percent": 31, "width_of_hyperbolic_range_eV": 0.0, "absorption_of_a_small_sphere_in_water_um2_per_um3": {"400 to 700 nm": 20, "700 to 1350 nm": 4.6}, "mean_interband_ε2_from_800_to_2500_nm": 39}, "structure": {"cell": {"a": 4.159, "c": 9.834}, "sites": [["La", "2a", 0, 0, 0], ["Cu", "4d", 0, 0.5, 0.25], ["Cu", "4e", 0, 0, 0.3773]], "relaxed_in": "r²SCAN", "starting_structure": "a calculated one from the Alexandria database"}, "ground_state": {"method": "r²SCAN", "program": "dft", "energy_above_hull_meV_per_atom": 53, "magnetic_order": "none"}, "notes_on_the_results": {"notes": ["The free electrons' plasma energy is 5.39 eV (5.5 across c and 5.1 along c). With the transitions between bands, the lowest plasmon lies at 11.59 eV, where the mean ε₁ rises through zero and ε₂, with the free electrons' part, is 0.94.", "The mean ε₂ of the transitions between bands is already over 1 at 0.3 eV, the lowest energy that is looked at, so no onset is given. A clear window, in which it stays under 1 just above the plasmon, is looked for only where the plasmon lies under 5 eV.", "At 633 nm, depending on the polarisation, it reflects 58% across c and 66% along c, a contrast of 8 points.", "The absorption of a small sphere of it in water has no strong, clear peak between 0.5 and 5 eV, but rises to 102 μm² per μm³ by 5 eV. The sphere's plasmon needs ε₁ near −3.5 and a small ε₂.", "From 2.46 eV to 3.15 eV, ε₁ is negative for one polarisation and positive for another, and that is the widest of several such stretches. But to count as hyperbolic it has to be larger in size than ε₂ in both, and no such range is 0.05 eV wide. Within that stretch it comes nearest at 2.60 eV, where ε is −5.9 + 12i across c and 1.0 + 10i along c.", "The remaining notes are on the crystal's structure and ground state.", "Another structure of this formula, a measured one (COD 1524922) in space group I-4m2, lies 45 meV per atom below the crystal."]}, "run_times": {"this_property": ["r²SCAN single point with independent-particle optics (5 atoms, 864 k-points, 84 bands, k·p interpolation between the k-points): 52 s on 4 vCPUs (Intel Xeon)."]}}